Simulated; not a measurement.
{"material": "amorphous Si₀.₈Ta₀.₂O₂.₁ on 4H-SiC", "family": "amorphous insulators on GaN and silicon carbide", "design": {"channel": "4H-SiC", "host": "Si", "guest": "Ta", "share": 0.2, "nitrogen": 0}, "what": "one periodic stack of amorphous Si₀.₈Ta₀.₂O₂.₁ and 4H-SiC(0001), with two interfaces", "formula": "Ta6C120H24O75Si144", "method": "Quenched from the melt with the learned potential PET-MAD, and partly relaxed in r²SCAN with the channel's inner planes held. The barriers use this stack's line-up, HSE06 edges for the channel, and dielectric-dependent PBE0 edges for the vibrating glass. The channel is two mirrored halves, whose backs are capped with hydrogen and face each other across a gap.", "check_against_measurements": {"summary": "Barriers for holes were compared with 18 photoemission values from three groups, mostly of simple oxides on GaN. A change of insulator within one group's values was 0.63 eV off, against 1.03 eV for predicting no change, but among the metal oxides alone it was hardly better than predicting no change. Barriers for electrons failed the same check (1.6 eV off, no better than no change), and oxynitrides, the interface's own dipole and the other properties are unchecked.", "properties": {"barrier for holes": {"bar": "missed, with an error in a change of 0.63 eV, where 0.5 was allowed and predicting no change gives 1.03", "least_change_taken_as_resolved": "0.65 eV"}}, "failed": {"barrier for electrons": "an error in a change of 1.63 eV, against a bar of 0.50 and 1.60 for predicting no change"}}, "known_limit": "Against 12 measured cases on GaN and SiC, ten of this method's conduction edges were within about 0.8 eV, as often high as low. MgO's was about 3 eV too low, and that of an oxide of Al and Ti 1.5 eV too high. So a change in the barrier for electrons between insulators was no better than predicting none.", "caveats": ["By our own rule, a cell is partly crystallised if its cations' strongest Bragg peak is over half a perfect crystal's. Glassy ones have 0.15 to 0.4 of it, and some lie between.", "The hybrid's gaps of these glasses can miss those of real films by about 2 eV either way. Silica's is 9.9 eV against a measured 8.9 (Afanas'ev and Stesmans, 2000), and MgO's barriers on GaN are 2.3 eV for holes and 0.1 for electrons, against a measured 1.2 and 2.8 (Supardan and colleagues, 2019)."], "against_photoemission": "This very pair wasn't compared. In the check's SiO₂ on 4H-SiC, the insulator's conduction edge over the channel's valence edge is 0.13 eV above one group's measured value, and the barrier for holes is 0.88 eV above one group's measured value. This design may miss by another amount.", "quench_ps": 13.8, "partly_crystallised": false, "strongest_bragg_peak_of_the_cations": 0.277, "barriers_ev": {"electrons": 1.872, "holes": 3.231}, "r2scan_gap_at_one_k_point_ev": 3.128, "largest_force_left_ev_angstrom": 0.04, "structure_from_learned_potential": {"lattice_angstrom": [[9.228, 5.328, 0.0], [-9.228, 5.328, 0.0], [0.0, 0.0, 44.951]], "sites_fractional": [["Si", 0.0018, 0.5046, 0.6094], ["Si", 0.1682, 0.8357, 0.608], ["Si", 0.9992, 0.0032, 0.6092], ["Si", 0.1676, 0.3378, 0.6087], ["Si", 0.3338, 0.6698, 0.6094], ["Si", 0.3313, 0.1689, 0.6122], ["Si", 0.4981, 0.5039, 0.6064], ["Si", 0.6653, 0.831, 0.6086], ["Si", 0.5019, 0.0042, 0.6094], ["Si", 0.6671, 0.3466, 0.6135], ["Si", 0.8358, 0.6759, 0.6082], ["Si", 0.8388, 0.162, 0.6136], ["C", 0.1681, 0.6686, 0.595], ["C", 0.3354, 0.005, 0.5959], ["C", 0.1678, 0.1707, 0.5961], ["C", 0.3311, 0.5038, 0.5942], ["C", 0.5003, 0.8361, 0.5958], ["C", 0.4989, 0.3343, 0.5968], ["C", 0.6667, 0.6676, 0.5937], ["C", 0.8309, 0.999, 0.5952], ["C", 0.6723, 0.1748, 0.6], ["C", 0.834, 0.5049, 0.5968], ["C", 0.0036, 0.8387, 0.5949], ["C", 0.9982, 0.3335, 0.597], ["Si", 0.167, 0.6667, 0.5533], ["Si", 0.3337, 0.0014, 0.5538], ["Si", 0.1673, 0.1674, 0.5539], ["Si", 0.3325, 0.5006, 0.5529], ["Si", 0.4999, 0.8337, 0.5536], ["Si", 0.4998, 0.3326, 0.5542], ["Si", 0.667, 0.667, 0.5527], ["Si", 0.8327, 0.0001, 0.5537], ["Si", 0.6684, 0.1689, 0.5553], ["Si", 0.8328, 0.5003, 0.5541], ["Si", 0.0006, 0.8344, 0.5533], ["Si", 0.999, 0.3326, 0.5543], ["C", 0.1667, 0.5, 0.5398], ["C", 0.3333, 0.8333, 0.5398], ["C", 0.1667, 1.0, 0.5398], ["C", 0.3333, 0.3333, 0.5398], ["C", 0.5, 0.6667, 0.5398], ["C", 0.5, 0.1667, 0.5398], ["C", 0.6667, 0.5, 0.5398], ["C", 0.8333, 0.8333, 0.5398], ["C", 0.6667, 1.0, 0.5398], ["C", 0.8333, 0.3333, 0.5398], ["C", 0.0, 0.6667, 0.5398], ["C", 0.0, 0.1667, 0.5398], ["Si", 0.1667, 0.5, 0.4976], ["Si", 0.3333, 0.8333, 0.4976], ["Si", 0.1667, 1.0, 0.4976], ["Si", 0.3333, 0.3333, 0.4976], ["Si", 0.5, 0.6667, 0.4976], ["Si", 0.5, 0.1667, 0.4976], ["Si", 0.6667, 0.5, 0.4976], ["Si", 0.8333, 0.8333, 0.4976], ["Si", 0.6667, 1.0, 0.4976], ["Si", 0.8333, 0.3333, 0.4976], ["Si", 0.0, 0.6667, 0.4976], ["Si", 0.0, 0.1667, 0.4976], ["C", 0.1667, 0.6667, 0.4836], ["C", 0.3333, 0.0, 0.4836], ["C", 0.1667, 0.1667, 0.4836], ["C", 0.3333, 0.5, 0.4836], ["C", 0.5, 0.8333, 0.4836], ["C", 0.5, 0.3333, 0.4836], ["C", 0.6667, 0.6667, 0.4836], ["C", 0.8333, 0.0, 0.4836], ["C", 0.6667, 0.1667, 0.4836], ["C", 0.8333, 0.5, 0.4836], ["C", 0.0, 0.8333, 0.4836], ["C", 0.0, 0.3333, 0.4836], ["Si", 0.1667, 0.6667, 0.4416], ["Si", 0.3333, 0.0, 0.4416], ["Si", 0.1667, 0.1667, 0.4416], ["Si", 0.3333, 0.5, 0.4416], ["Si", 0.5, 0.8333, 0.4416], ["Si", 0.5, 0.3333, 0.4416], ["Si", 0.6667, 0.6667, 0.4416], ["Si", 0.8333, 0.0, 0.4416], ["Si", 0.6667, 0.1667, 0.4416], ["Si", 0.8333, 0.5, 0.4416], ["Si", 0.0, 0.8333, 0.4416], ["Si", 0.0, 0.3333, 0.4416], ["C", 1.0, 0.5, 0.4277], ["C", 0.1667, 0.8333, 0.4277], ["C", 0.0, 0.0, 0.4277], ["C", 0.1667, 0.3333, 0.4277], ["C", 0.3333, 0.6667, 0.4277], ["C", 0.3333, 0.1667, 0.4277], ["C", 0.5, 0.5, 0.4277], ["C", 0.6667, 0.8333, 0.4277], ["C", 0.5, 1.0, 0.4277], ["C", 0.6667, 0.3333, 0.4277], ["C", 0.8333, 0.6667, 0.4277], ["C", 0.8333, 0.1667, 0.4277], ["Si", 1.0, 0.5, 0.3856], ["Si", 0.1667, 0.8333, 0.3856], ["Si", 0.0, 0.0, 0.3856], ["Si", 0.1667, 0.3333, 0.3856], ["Si", 0.3333, 0.6667, 0.3856], ["Si", 0.3333, 0.1667, 0.3856], ["Si", 0.5, 0.5, 0.3856], ["Si", 0.6667, 0.8333, 0.3856], ["Si", 0.5, 1.0, 0.3856], ["Si", 0.6667, 0.3333, 0.3856], ["Si", 0.8333, 0.6667, 0.3856], ["Si", 0.8333, 0.1667, 0.3856], ["C", 0.1667, 0.6667, 0.3716], ["C", 0.3333, 0.0, 0.3716], ["C", 0.1667, 0.1667, 0.3716], ["C", 0.3333, 0.5, 0.3716], ["C", 0.5, 0.8333, 0.3716], ["C", 0.5, 0.3333, 0.3716], ["C", 0.6667, 0.6667, 0.3716], ["C", 0.8333, 0.0, 0.3716], ["C", 0.6667, 0.1667, 0.3716], ["C", 0.8333, 0.5, 0.3716], ["C", 0.0, 0.8333, 0.3716], ["C", 0.0, 0.3333, 0.3716], ["H", 0.1667, 0.6667, 0.3478], ["H", 0.3333, 0.0, 0.3478], ["H", 0.1667, 0.1667, 0.3478], ["H", 0.3333, 0.5, 0.3478], ["H", 0.5, 0.8333, 0.3478], ["H", 0.5, 0.3333, 0.3478], ["H", 0.6667, 0.6667, 0.3478], ["H", 0.8333, 0.0, 0.3478], ["H", 0.6667, 0.1667, 0.3478], ["H", 0.8333, 0.5, 0.3478], ["H", 0.0, 0.8333, 0.3478], ["H", 0.0, 0.3333, 0.3478], ["Si", 0.998, 0.4988, 0.0011], ["Si", 0.1593, 0.8264, 0.9987], ["Si", 0.0006, 0.0012, 0.9989], ["Si", 0.1653, 0.3363, 0.9999], ["Si", 0.3365, 0.6706, 0.9994], ["Si", 0.3336, 0.1651, 0.9999], ["Si", 0.5072, 0.5005, 0.9984], ["Si", 0.6631, 0.8347, 0.9992], ["Si", 0.499, 0.9987, 0.0007], ["Si", 0.6652, 0.3338, 0.0003], ["Si", 0.8341, 0.6704, 0.003], ["Si", 0.8344, 0.1697, 0.0003], ["C", 0.1665, 0.6648, 0.0134], ["C", 0.3293, 0.9957, 0.013], ["C", 0.1668, 0.1687, 0.0129], ["C", 0.3372, 0.5017, 0.0118], ["C", 0.4998, 0.8339, 0.0152], ["C", 0.4991, 0.3327, 0.0142], ["C", 0.6655, 0.6695, 0.014], ["C", 0.8328, 0.0005, 0.0126], ["C", 0.6661, 0.1673, 0.0136], ["C", 0.8327, 0.5002, 0.0146], ["C", 0.0019, 0.8374, 0.0147], ["C", 0.9998, 0.3344, 0.0153], ["Si", 0.1669, 0.6666, 0.0558], ["Si", 0.3322, 0.9987, 0.0556], ["Si", 0.1666, 0.167, 0.0555], ["Si", 0.3344, 0.5004, 0.0552], ["Si", 0.4999, 0.8332, 0.0564], ["Si", 0.4997, 0.3333, 0.056], ["Si", 0.6657, 0.6672, 0.056], ["Si", 0.8331, 0.9998, 0.0555], ["Si", 0.6666, 0.1668, 0.0559], ["Si", 0.8332, 0.4996, 0.0564], ["Si", 0.001, 0.8348, 0.0563], ["Si", 1.0, 0.3336, 0.0565], ["C", 0.1667, 0.5, 0.0699], ["C", 0.3333, 0.8333, 0.0699], ["C", 0.1667, 1.0, 0.0699], ["C", 0.3333, 0.3333, 0.0699], ["C", 0.5, 0.6667, 0.0699], ["C", 0.5, 0.1667, 0.0699], ["C", 0.6667, 0.5, 0.0699], ["C", 0.8333, 0.8333, 0.0699], ["C", 0.6667, 1.0, 0.0699], ["C", 0.8333, 0.3333, 0.0699], ["C", 0.0, 0.6667, 0.0699], ["C", 0.0, 0.1667, 0.0699], ["Si", 0.1667, 0.5, 0.112], ["Si", 0.3333, 0.8333, 0.112], ["Si", 0.1667, 1.0, 0.112], ["Si", 0.3333, 0.3333, 0.112], ["Si", 0.5, 0.6667, 0.112], ["Si", 0.5, 0.1667, 0.112], ["Si", 0.6667, 0.5, 0.112], ["Si", 0.8333, 0.8333, 0.112], ["Si", 0.6667, 1.0, 0.112], ["Si", 0.8333, 0.3333, 0.112], ["Si", 0.0, 0.6667, 0.112], ["Si", 0.0, 0.1667, 0.112], ["C", 0.1667, 0.6667, 0.1261], ["C", 0.3333, 0.0, 0.1261], ["C", 0.1667, 0.1667, 0.1261], ["C", 0.3333, 0.5, 0.1261], ["C", 0.5, 0.8333, 0.1261], ["C", 0.5, 0.3333, 0.1261], ["C", 0.6667, 0.6667, 0.1261], ["C", 0.8333, 0.0, 0.1261], ["C", 0.6667, 0.1667, 0.1261], ["C", 0.8333, 0.5, 0.1261], ["C", 0.0, 0.8333, 0.1261], ["C", 0.0, 0.3333, 0.1261], ["Si", 0.1667, 0.6667, 0.1681], ["Si", 0.3333, 0.0, 0.1681], ["Si", 0.1667, 0.1667, 0.1681], ["Si", 0.3333, 0.5, 0.1681], ["Si", 0.5, 0.8333, 0.1681], ["Si", 0.5, 0.3333, 0.1681], ["Si", 0.6667, 0.6667, 0.1681], ["Si", 0.8333, 0.0, 0.1681], ["Si", 0.6667, 0.1667, 0.1681], ["Si", 0.8333, 0.5, 0.1681], ["Si", 0.0, 0.8333, 0.1681], ["Si", 0.0, 0.3333, 0.1681], ["C", 1.0, 0.5, 0.1819], ["C", 0.1667, 0.8333, 0.1819], ["C", 0.0, 0.0, 0.1819], ["C", 0.1667, 0.3333, 0.1819], ["C", 0.3333, 0.6667, 0.1819], ["C", 0.3333, 0.1667, 0.1819], ["C", 0.5, 0.5, 0.1819], ["C", 0.6667, 0.8333, 0.1819], ["C", 0.5, 1.0, 0.1819], ["C", 0.6667, 0.3333, 0.1819], ["C", 0.8333, 0.6667, 0.1819], ["C", 0.8333, 0.1667, 0.1819], ["Si", 1.0, 0.5, 0.2241], ["Si", 0.1667, 0.8333, 0.2241], ["Si", 0.0, 0.0, 0.2241], ["Si", 0.1667, 0.3333, 0.2241], ["Si", 0.3333, 0.6667, 0.2241], ["Si", 0.3333, 0.1667, 0.2241], ["Si", 0.5, 0.5, 0.2241], ["Si", 0.6667, 0.8333, 0.2241], ["Si", 0.5, 1.0, 0.2241], ["Si", 0.6667, 0.3333, 0.2241], ["Si", 0.8333, 0.6667, 0.2241], ["Si", 0.8333, 0.1667, 0.2241], ["C", 0.1667, 0.6667, 0.2381], ["C", 0.3333, 0.0, 0.2381], ["C", 0.1667, 0.1667, 0.2381], ["C", 0.3333, 0.5, 0.2381], ["C", 0.5, 0.8333, 0.2381], ["C", 0.5, 0.3333, 0.2381], ["C", 0.6667, 0.6667, 0.2381], ["C", 0.8333, 0.0, 0.2381], ["C", 0.6667, 0.1667, 0.2381], ["C", 0.8333, 0.5, 0.2381], ["C", 0.0, 0.8333, 0.2381], ["C", 0.0, 0.3333, 0.2381], ["H", 0.1667, 0.6667, 0.2619], ["H", 0.3333, 0.0, 0.2619], ["H", 0.1667, 0.1667, 0.2619], ["H", 0.3333, 0.5, 0.2619], ["H", 0.5, 0.8333, 0.2619], ["H", 0.5, 0.3333, 0.2619], ["H", 0.6667, 0.6667, 0.2619], ["H", 0.8333, 0.0, 0.2619], ["H", 0.6667, 0.1667, 0.2619], ["H", 0.8333, 0.5, 0.2619], ["H", 0.0, 0.8333, 0.2619], ["H", 0.0, 0.3333, 0.2619], ["O", 0.4844, 0.3181, 0.9191], ["O", 0.6941, 0.6277, 0.837], ["O", 0.8602, 0.1418, 0.6492], ["O", 0.9941, 0.3251, 0.9148], ["O", 0.4993, 0.4796, 0.7919], ["O", 0.2991, 0.1675, 0.7355], ["O", 0.6598, 0.3388, 0.9641], ["O", 0.288, 0.5416, 0.7067], ["O", 0.6893, 0.4034, 0.8607], ["O", 0.9473, 0.6468, 0.8588], ["O", 0.2977, 0.9668, 0.7689], ["Si", 0.6754, 0.3366, 0.7394], ["O", 0.0462, 0.7222, 0.7791], ["O", 0.7424, 0.2073, 0.8869], ["O", 0.1811, 0.3593, 0.6459], ["Si", 0.0006, 0.5391, 0.6803], ["Ta", 0.9605, 0.6755, 0.9354], ["O", 0.7693, 0.6913, 0.782], ["Si", 0.3488, 0.1605, 0.9281], ["O", 0.4752, 0.8515, 0.852], ["O", 0.8363, 0.8913, 0.6872], ["Si", 0.1515, 0.4358, 0.8378], ["O", 0.7481, 0.2431, 0.7294], ["O", 0.7499, 0.2396, 0.8289], ["Ta", 0.3369, 0.4913, 0.6688], ["Si", 0.3675, 0.1419, 0.7657], ["O", 0.2423, 0.6984, 0.7502], ["Si", 0.6151, 0.4301, 0.941], ["O", 0.8099, 0.0506, 0.8493], ["Si", 0.9961, 0.338, 0.9498], ["Ta", 0.2826, 0.1659, 0.6927], ["O", 0.1993, 0.3206, 0.7777], ["Si", 0.6279, 0.6355, 0.8045], ["O", 0.8006, 0.492, 0.7532], ["O", 0.9899, 0.4828, 0.9634], ["Si", 0.6934, 0.4756, 0.6813], ["O", 0.0034, 0.0037, 0.9625], ["Ta", 0.4165, 0.938, 0.8831], ["Si", 0.4973, 0.8429, 0.9491], ["O", 0.3256, 0.1666, 0.6485], ["Si", 0.9041, 0.2691, 0.7194], ["O", 0.3352, 0.6681, 0.6468], ["O", 0.836, 0.701, 0.6438], ["Si", 0.0941, 0.6599, 0.8725], ["O", 0.3568, 0.6967, 0.963], ["O", 0.2225, 0.8293, 0.8718], ["Si", 0.0418, 0.3072, 0.7816], ["Si", 0.0261, 0.0052, 0.9268], ["O", 0.6172, 0.9905, 0.8035], ["O", 0.6552, 0.6068, 0.685], ["Si", 0.2759, 0.6787, 0.7169], ["O", 0.8407, 0.6741, 0.9676], ["O", 0.0036, 0.3321, 0.7489], ["O", 0.6399, 0.8382, 0.9626], ["O", 0.8328, 0.5171, 0.8101], ["O", 0.5016, 0.9844, 0.9645], ["O", 0.6648, 0.3836, 0.6498], ["Si", 0.2244, 0.7957, 0.7763], ["O", 0.7623, 0.5312, 0.9221], ["O", 0.5431, 0.2347, 0.7614], ["O", 0.0125, 0.5197, 0.6453], ["O", 0.1516, 0.6805, 0.6937], ["O", 0.4838, 0.5159, 0.6421], ["O", 0.3357, 0.2046, 0.7965], ["O", 0.3376, 0.1582, 0.9641], ["Si", 0.6668, 0.2434, 0.8588], ["O", 0.6107, 0.3636, 0.7085], ["O", 0.5472, 0.7285, 0.8075], ["O", 0.1419, 0.3442, 0.9637], ["O", 0.1244, 0.7914, 0.963], ["Si", 0.7719, 0.1055, 0.8182], ["O", 0.5, 0.1145, 0.8606], ["O", 0.0553, 0.2953, 0.8586], ["O", 0.9877, 0.8427, 0.9165], ["Si", 0.3335, 0.357, 0.7999], ["Si", 0.9274, 0.0615, 0.6744], ["O", 0.3254, 0.7873, 0.8029], ["O", 0.3151, 0.0014, 0.694], ["O", 0.9921, 0.0058, 0.6445], ["O", 0.8816, 0.1264, 0.704], ["O", 0.5369, 0.4996, 0.9623], ["Ta", 0.9025, 0.1756, 0.8837], ["O", 0.9058, 0.1582, 0.795], ["O", 0.4904, 0.9895, 0.6461], ["O", 0.1788, 0.8296, 0.6442], ["Si", 0.8683, 0.6109, 0.7799], ["O", 0.4861, 0.8571, 0.9135], ["O", 0.0596, 0.6192, 0.9073], ["Ta", 0.335, 0.8719, 0.6708], ["O", 0.1888, 0.1261, 0.9169], ["O", 0.0987, 0.1276, 0.6893], ["Si", 0.7916, 0.5509, 0.8425], ["O", 0.417, 0.8174, 0.7029], ["O", 0.3761, 0.0374, 0.9141], ["Si", 0.7499, 0.7561, 0.6659], ["O", 0.0717, 0.4309, 0.8067], ["O", 0.8656, 0.5567, 0.6888], ["O", 0.8548, 0.1954, 0.9641], ["O", 0.2934, 0.4188, 0.8302], ["O", 0.1636, 0.5723, 0.8561], ["O", 0.9155, 0.0395, 0.9083], ["Si", 0.4875, 0.8369, 0.8164], ["O", 0.6577, 0.8072, 0.6446], ["O", 0.3797, 0.3696, 0.6909], ["O", 0.989, 0.401, 0.6961]]}, "structure_after_r2scan": {"lattice_angstrom": [[9.228, 5.328, 0.0], [-9.228, 5.328, 0.0], [0.0, 0.0, 44.951]], "sites_fractional": [["Si", 0.0012, 0.5031, 0.6095], ["Si", 0.168, 0.8343, 0.6083], ["Si", 0.9992, 0.0019, 0.609], ["Si", 0.1676, 0.3363, 0.6086], ["Si", 0.3337, 0.6682, 0.6093], ["Si", 0.3315, 0.1674, 0.6119], ["Si", 0.4987, 0.5026, 0.6064], ["Si", 0.6654, 0.8296, 0.6085], ["Si", 0.5019, 0.0024, 0.6093], ["Si", 0.6674, 0.3449, 0.6133], ["Si", 0.8358, 0.6743, 0.608], ["Si", 0.8389, 0.1607, 0.6136], ["C", 0.1674, 0.6671, 0.5952], ["C", 0.3354, 0.0035, 0.5959], ["C", 0.1677, 0.1694, 0.5961], ["C", 0.3317, 0.5024, 0.5942], ["C", 0.5006, 0.8349, 0.5957], ["C", 0.4994, 0.3333, 0.5967], ["C", 0.6668, 0.6664, 0.5937], ["C", 0.8308, 0.998, 0.5951], ["C", 0.6721, 0.1735, 0.6002], ["C", 0.8343, 0.5038, 0.5967], ["C", 0.0038, 0.8375, 0.595], ["C", 0.9984, 0.3329, 0.5971], ["Si", 0.1669, 0.6664, 0.5534], ["Si", 0.3336, 0.001, 0.5539], ["Si", 0.1672, 0.1672, 0.5539], ["Si", 0.3324, 0.5005, 0.5529], ["Si", 0.4999, 0.8333, 0.5536], ["Si", 0.4999, 0.3324, 0.5542], ["Si", 0.6669, 0.6667, 0.5527], ["Si", 0.8326, 0.9998, 0.5537], ["Si", 0.6684, 0.1686, 0.5553], ["Si", 0.8329, 0.5001, 0.5541], ["Si", 0.0008, 0.8342, 0.5534], ["Si", 0.9991, 0.3324, 0.5543], ["C", 0.1667, 0.5, 0.5398], ["C", 0.3333, 0.8333, 0.5398], ["C", 0.1667, 1.0, 0.5398], ["C", 0.3333, 0.3333, 0.5398], ["C", 0.5, 0.6667, 0.5398], ["C", 0.5, 0.1667, 0.5398], ["C", 0.6667, 0.5, 0.5398], ["C", 0.8333, 0.8333, 0.5398], ["C", 0.6667, 1.0, 0.5398], ["C", 0.8333, 0.3333, 0.5398], ["C", 0.0, 0.6667, 0.5398], ["C", 0.0, 0.1667, 0.5398], ["Si", 0.1667, 0.5, 0.4976], ["Si", 0.3333, 0.8333, 0.4976], ["Si", 0.1667, 1.0, 0.4976], ["Si", 0.3333, 0.3333, 0.4976], ["Si", 0.5, 0.6667, 0.4976], ["Si", 0.5, 0.1667, 0.4976], ["Si", 0.6667, 0.5, 0.4976], ["Si", 0.8333, 0.8333, 0.4976], ["Si", 0.6667, 1.0, 0.4976], ["Si", 0.8333, 0.3333, 0.4976], ["Si", 0.0, 0.6667, 0.4976], ["Si", 0.0, 0.1667, 0.4976], ["C", 0.1667, 0.6667, 0.4836], ["C", 0.3333, 0.0, 0.4836], ["C", 0.1667, 0.1667, 0.4836], ["C", 0.3333, 0.5, 0.4836], ["C", 0.5, 0.8333, 0.4836], ["C", 0.5, 0.3333, 0.4836], ["C", 0.6667, 0.6667, 0.4836], ["C", 0.8333, 0.0, 0.4836], ["C", 0.6667, 0.1667, 0.4836], ["C", 0.8333, 0.5, 0.4836], ["C", 0.0, 0.8333, 0.4836], ["C", 0.0, 0.3333, 0.4836], ["Si", 0.1667, 0.6667, 0.4416], ["Si", 0.3333, 0.0, 0.4416], ["Si", 0.1667, 0.1667, 0.4416], ["Si", 0.3333, 0.5, 0.4416], ["Si", 0.5, 0.8333, 0.4416], ["Si", 0.5, 0.3333, 0.4416], ["Si", 0.6667, 0.6667, 0.4416], ["Si", 0.8333, 0.0, 0.4416], ["Si", 0.6667, 0.1667, 0.4416], ["Si", 0.8333, 0.5, 0.4416], ["Si", 0.0, 0.8333, 0.4416], ["Si", 0.0, 0.3333, 0.4416], ["C", 1.0, 0.5, 0.4277], ["C", 0.1667, 0.8333, 0.4277], ["C", 0.0, 0.0, 0.4277], ["C", 0.1667, 0.3333, 0.4277], ["C", 0.3333, 0.6667, 0.4277], ["C", 0.3333, 0.1667, 0.4277], ["C", 0.5, 0.5, 0.4277], ["C", 0.6667, 0.8333, 0.4277], ["C", 0.5, 1.0, 0.4277], ["C", 0.6667, 0.3333, 0.4277], ["C", 0.8333, 0.6667, 0.4277], ["C", 0.8333, 0.1667, 0.4277], ["Si", 1.0, 0.5, 0.3856], ["Si", 0.1667, 0.8333, 0.3856], ["Si", 0.0, 0.0, 0.3856], ["Si", 0.1667, 0.3333, 0.3856], ["Si", 0.3333, 0.6667, 0.3856], ["Si", 0.3333, 0.1667, 0.3856], ["Si", 0.5, 0.5, 0.3856], ["Si", 0.6667, 0.8333, 0.3856], ["Si", 0.5, 1.0, 0.3856], ["Si", 0.6667, 0.3333, 0.3856], ["Si", 0.8333, 0.6667, 0.3856], ["Si", 0.8333, 0.1667, 0.3856], ["C", 0.1667, 0.6667, 0.3716], ["C", 0.3333, 0.0, 0.3716], ["C", 0.1667, 0.1667, 0.3716], ["C", 0.3333, 0.5, 0.3716], ["C", 0.5, 0.8333, 0.3716], ["C", 0.5, 0.3333, 0.3716], ["C", 0.6667, 0.6667, 0.3716], ["C", 0.8333, 0.0, 0.3716], ["C", 0.6667, 0.1667, 0.3716], ["C", 0.8333, 0.5, 0.3716], ["C", 0.0, 0.8333, 0.3716], ["C", 0.0, 0.3333, 0.3716], ["H", 0.1667, 0.6667, 0.3478], ["H", 0.3333, 0.0, 0.3478], ["H", 0.1667, 0.1667, 0.3478], ["H", 0.3333, 0.5, 0.3478], ["H", 0.5, 0.8333, 0.3478], ["H", 0.5, 0.3333, 0.3478], ["H", 0.6667, 0.6667, 0.3478], ["H", 0.8333, 0.0, 0.3478], ["H", 0.6667, 0.1667, 0.3478], ["H", 0.8333, 0.5, 0.3478], ["H", 0.0, 0.8333, 0.3478], ["H", 0.0, 0.3333, 0.3478], ["Si", 0.9966, 0.4959, 0.0011], ["Si", 0.1587, 0.8238, 0.999], ["Si", 0.9996, 0.9982, 0.999], ["Si", 0.1636, 0.3335, 0.9995], ["Si", 0.3354, 0.6679, 0.9996], ["Si", 0.3329, 0.1624, 0.9998], ["Si", 0.5062, 0.4978, 0.9983], ["Si", 0.6625, 0.832, 0.9995], ["Si", 0.4983, 0.9965, 0.0008], ["Si", 0.6642, 0.3312, 0.0005], ["Si", 0.8333, 0.6676, 0.0028], ["Si", 0.8326, 0.1665, 0.0007], ["C", 0.1656, 0.6621, 0.0135], ["C", 0.3288, 0.9938, 0.013], ["C", 0.1662, 0.1666, 0.0125], ["C", 0.3359, 0.4989, 0.0115], ["C", 0.4989, 0.8318, 0.0153], ["C", 0.4979, 0.3301, 0.0141], ["C", 0.665, 0.6669, 0.0139], ["C", 0.8323, 0.9981, 0.0127], ["C", 0.6651, 0.165, 0.0137], ["C", 0.8319, 0.4978, 0.0147], ["C", 0.0008, 0.8349, 0.0147], ["C", 0.9988, 0.3321, 0.0152], ["Si", 0.1667, 0.666, 0.0558], ["Si", 0.332, 0.9982, 0.0555], ["Si", 0.1665, 0.1667, 0.0554], ["Si", 0.3342, 0.4998, 0.055], ["Si", 0.4998, 0.8329, 0.0564], ["Si", 0.4994, 0.3329, 0.0559], ["Si", 0.6657, 0.6668, 0.0559], ["Si", 0.833, 0.9992, 0.0555], ["Si", 0.6663, 0.1664, 0.0559], ["Si", 0.8331, 0.4991, 0.0564], ["Si", 0.0008, 0.8344, 0.0562], ["Si", 0.9999, 0.3333, 0.0565], ["C", 0.1667, 0.5, 0.0699], ["C", 0.3333, 0.8333, 0.0699], ["C", 0.1667, 1.0, 0.0699], ["C", 0.3333, 0.3333, 0.0699], ["C", 0.5, 0.6667, 0.0699], ["C", 0.5, 0.1667, 0.0699], ["C", 0.6667, 0.5, 0.0699], ["C", 0.8333, 0.8333, 0.0699], ["C", 0.6667, 1.0, 0.0699], ["C", 0.8333, 0.3333, 0.0699], ["C", 0.0, 0.6667, 0.0699], ["C", 0.0, 0.1667, 0.0699], ["Si", 0.1667, 0.5, 0.112], ["Si", 0.3333, 0.8333, 0.112], ["Si", 0.1667, 1.0, 0.112], ["Si", 0.3333, 0.3333, 0.112], ["Si", 0.5, 0.6667, 0.112], ["Si", 0.5, 0.1667, 0.112], ["Si", 0.6667, 0.5, 0.112], ["Si", 0.8333, 0.8333, 0.112], ["Si", 0.6667, 1.0, 0.112], ["Si", 0.8333, 0.3333, 0.112], ["Si", 0.0, 0.6667, 0.112], ["Si", 0.0, 0.1667, 0.112], ["C", 0.1667, 0.6667, 0.1261], ["C", 0.3333, 0.0, 0.1261], ["C", 0.1667, 0.1667, 0.1261], ["C", 0.3333, 0.5, 0.1261], ["C", 0.5, 0.8333, 0.1261], ["C", 0.5, 0.3333, 0.1261], ["C", 0.6667, 0.6667, 0.1261], ["C", 0.8333, 0.0, 0.1261], ["C", 0.6667, 0.1667, 0.1261], ["C", 0.8333, 0.5, 0.1261], ["C", 0.0, 0.8333, 0.1261], ["C", 0.0, 0.3333, 0.1261], ["Si", 0.1667, 0.6667, 0.1681], ["Si", 0.3333, 0.0, 0.1681], ["Si", 0.1667, 0.1667, 0.1681], ["Si", 0.3333, 0.5, 0.1681], ["Si", 0.5, 0.8333, 0.1681], ["Si", 0.5, 0.3333, 0.1681], ["Si", 0.6667, 0.6667, 0.1681], ["Si", 0.8333, 0.0, 0.1681], ["Si", 0.6667, 0.1667, 0.1681], ["Si", 0.8333, 0.5, 0.1681], ["Si", 0.0, 0.8333, 0.1681], ["Si", 0.0, 0.3333, 0.1681], ["C", 1.0, 0.5, 0.1819], ["C", 0.1667, 0.8333, 0.1819], ["C", 0.0, 0.0, 0.1819], ["C", 0.1667, 0.3333, 0.1819], ["C", 0.3333, 0.6667, 0.1819], ["C", 0.3333, 0.1667, 0.1819], ["C", 0.5, 0.5, 0.1819], ["C", 0.6667, 0.8333, 0.1819], ["C", 0.5, 1.0, 0.1819], ["C", 0.6667, 0.3333, 0.1819], ["C", 0.8333, 0.6667, 0.1819], ["C", 0.8333, 0.1667, 0.1819], ["Si", 1.0, 0.5, 0.2241], ["Si", 0.1667, 0.8333, 0.2241], ["Si", 0.0, 0.0, 0.2241], ["Si", 0.1667, 0.3333, 0.2241], ["Si", 0.3333, 0.6667, 0.2241], ["Si", 0.3333, 0.1667, 0.2241], ["Si", 0.5, 0.5, 0.2241], ["Si", 0.6667, 0.8333, 0.2241], ["Si", 0.5, 1.0, 0.2241], ["Si", 0.6667, 0.3333, 0.2241], ["Si", 0.8333, 0.6667, 0.2241], ["Si", 0.8333, 0.1667, 0.2241], ["C", 0.1667, 0.6667, 0.2381], ["C", 0.3333, 0.0, 0.2381], ["C", 0.1667, 0.1667, 0.2381], ["C", 0.3333, 0.5, 0.2381], ["C", 0.5, 0.8333, 0.2381], ["C", 0.5, 0.3333, 0.2381], ["C", 0.6667, 0.6667, 0.2381], ["C", 0.8333, 0.0, 0.2381], ["C", 0.6667, 0.1667, 0.2381], ["C", 0.8333, 0.5, 0.2381], ["C", 0.0, 0.8333, 0.2381], ["C", 0.0, 0.3333, 0.2381], ["H", 0.1667, 0.6667, 0.2619], ["H", 0.3333, 0.0, 0.2619], ["H", 0.1667, 0.1667, 0.2619], ["H", 0.3333, 0.5, 0.2619], ["H", 0.5, 0.8333, 0.2619], ["H", 0.5, 0.3333, 0.2619], ["H", 0.6667, 0.6667, 0.2619], ["H", 0.8333, 0.0, 0.2619], ["H", 0.6667, 0.1667, 0.2619], ["H", 0.8333, 0.5, 0.2619], ["H", 0.0, 0.8333, 0.2619], ["H", 0.0, 0.3333, 0.2619], ["O", 0.4841, 0.3127, 0.9192], ["O", 0.6927, 0.6048, 0.8383], ["O", 0.8609, 0.1397, 0.6491], ["O", 0.9778, 0.3086, 0.9146], ["O", 0.4977, 0.4614, 0.7933], ["O", 0.2942, 0.1562, 0.7354], ["O", 0.6587, 0.3342, 0.9642], ["O", 0.2901, 0.5364, 0.7069], ["O", 0.7012, 0.3858, 0.8619], ["O", 0.9532, 0.6335, 0.8581], ["O", 0.2945, 0.9532, 0.7687], ["Si", 0.671, 0.3261, 0.7392], ["O", 0.0446, 0.7074, 0.7801], ["O", 0.7207, 0.1652, 0.8866], ["O", 0.1809, 0.3562, 0.6459], ["Si", 0.9989, 0.5324, 0.6806], ["Ta", 0.9614, 0.6658, 0.936], ["O", 0.7674, 0.6749, 0.7837], ["Si", 0.3496, 0.1542, 0.928], ["O", 0.4788, 0.8431, 0.852], ["O", 0.8349, 0.8866, 0.687], ["Si", 0.1477, 0.4167, 0.8389], ["O", 0.7435, 0.233, 0.7286], ["O", 0.7503, 0.2174, 0.8291], ["Ta", 0.337, 0.4876, 0.6685], ["Si", 0.3624, 0.128, 0.7653], ["O", 0.2376, 0.6855, 0.7502], ["Si", 0.6143, 0.4254, 0.9412], ["O", 0.8121, 0.0292, 0.849], ["Si", 0.9895, 0.3302, 0.9496], ["Ta", 0.282, 0.1611, 0.6924], ["O", 0.2006, 0.3127, 0.7773], ["Si", 0.626, 0.6165, 0.8062], ["O", 0.7972, 0.4795, 0.7534], ["O", 0.986, 0.4776, 0.9631], ["Si", 0.693, 0.4705, 0.6813], ["O", 0.0018, 0.9967, 0.9625], ["Ta", 0.4206, 0.9307, 0.8832], ["Si", 0.4974, 0.8386, 0.9495], ["O", 0.3255, 0.1644, 0.6482], ["Si", 0.9016, 0.2613, 0.7197], ["O", 0.3343, 0.6651, 0.6469], ["O", 0.835, 0.6972, 0.6438], ["Si", 0.0971, 0.6456, 0.8732], ["O", 0.3556, 0.6935, 0.9632], ["O", 0.2265, 0.8143, 0.8728], ["Si", 0.041, 0.2934, 0.782], ["Si", 0.0269, 0.9943, 0.9272], ["O", 0.6218, 0.9702, 0.8027], ["O", 0.6553, 0.6022, 0.685], ["Si", 0.2751, 0.6717, 0.7168], ["O", 0.8403, 0.6682, 0.9674], ["O", 0.9966, 0.3201, 0.7499], ["O", 0.6392, 0.8337, 0.963], ["O", 0.8311, 0.4974, 0.8102], ["O", 0.5016, 0.9806, 0.9646], ["O", 0.6654, 0.3803, 0.6497], ["Si", 0.223, 0.7826, 0.7766], ["O", 0.7619, 0.5256, 0.9221], ["O", 0.5383, 0.2229, 0.7609], ["O", 0.0084, 0.513, 0.6456], ["O", 0.151, 0.6735, 0.6935], ["O", 0.4845, 0.5132, 0.6422], ["O", 0.3286, 0.187, 0.7964], ["O", 0.3371, 0.1519, 0.9639], ["Si", 0.6621, 0.2208, 0.8582], ["O", 0.6085, 0.3573, 0.7083], ["O", 0.5434, 0.7074, 0.8097], ["O", 0.1368, 0.3394, 0.9633], ["O", 0.124, 0.7863, 0.9633], ["Si", 0.7748, 0.0848, 0.8181], ["O", 0.492, 0.102, 0.8584], ["O", 0.0492, 0.2776, 0.8597], ["O", 0.9909, 0.8333, 0.9165], ["Si", 0.3302, 0.3406, 0.8002], ["Si", 0.9267, 0.0569, 0.674], ["O", 0.3281, 0.7753, 0.8025], ["O", 0.3212, 0.0009, 0.6935], ["O", 0.9912, 0.0026, 0.6443], ["O", 0.8831, 0.1214, 0.704], ["O", 0.5365, 0.4955, 0.9623], ["Ta", 0.8944, 0.1539, 0.884], ["O", 0.9096, 0.1406, 0.795], ["O", 0.4902, 0.9849, 0.646], ["O", 0.178, 0.8269, 0.6446], ["Si", 0.8665, 0.5954, 0.7806], ["O", 0.4887, 0.8505, 0.9139], ["O", 0.058, 0.6053, 0.9079], ["Ta", 0.3356, 0.8672, 0.6706], ["O", 0.1882, 0.1169, 0.9169], ["O", 0.0981, 0.1213, 0.6892], ["Si", 0.7951, 0.533, 0.843], ["O", 0.4149, 0.8127, 0.7034], ["O", 0.379, 0.0329, 0.9136], ["Si", 0.7484, 0.7515, 0.6657], ["O", 0.0679, 0.4129, 0.8077], ["O", 0.8647, 0.551, 0.6894], ["O", 0.8504, 0.1896, 0.9645], ["O", 0.2872, 0.3967, 0.8309], ["O", 0.1646, 0.5554, 0.8571], ["O", 0.9121, 0.023, 0.9087], ["Si", 0.4886, 0.8219, 0.8167], ["O", 0.6569, 0.8037, 0.6446], ["O", 0.3779, 0.3645, 0.6907], ["O", 0.9887, 0.3961, 0.6971]]}, "definitions": "The barrier for holes is the channel's valence edge less the insulator's, and that for electrons is the insulator's conduction edge less the channel's. By our own rule, the glass's valence edge passes over one filled level for every 20 anions, which in oxides usually puts it 0.2 to 0.7 eV under the highest, and with nitrogen can put it further. Its conduction edge passes over up to as many empty levels that are spread over fewer than ten atoms.", "run_times": ["r²SCAN and HSE06 on the channel's crystal (8 atoms): 8 s on 16 vCPUs (Intel Xeon).", "melt, quench and vibrations of the glass with PET-MAD, 6 runs (124 atoms): 1,035 to 2,204 s each on 4 vCPUs (AMD EPYC, Intel Xeon).", "r²SCAN relaxation of the glass in the DFT code, 6 runs (124 atoms): 179 to 843 s each on 16 vCPUs (AMD EPYC).", "levels of the glass in the DFT code, once with HSE06 and twice with dielectric-dependent PBE0, 6 runs (124 atoms): 319 to 1,192 s each on 16 vCPUs (AMD EPYC, Intel Xeon).", "melt and quench of the insulator on the channel with PET-MAD, 10 runs (273 atoms): 682 to 2,113 s each on 16 vCPUs (AMD EPYC, Intel Xeon).", "r²SCAN relaxation of the stack in the DFT code, 10 runs (369 atoms): 154 to 502 s each on 16 vCPUs (AMD EPYC, Intel Xeon)."]}